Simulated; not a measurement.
{"formula": "K2Na2Sm4Ta2O13", "space_group": "C2/c", "property": "refractive index and optical absorption", "method": {"name": "r²SCAN by independent particles, moved to HSE06's gap, without excitons, local fields, phonons or spin–orbit coupling", "program": "our DFT code", "known_error": "We have no test with 4f electrons held in the core, and in our tests on 54 other crystals with direct gaps over 1.2 eV, it missed the refractive index measured below the gap by 3% on average."}, "notes": ["The 4f electrons of Sm are held in the core, so every transition from or to them is missing, and the real crystal can absorb light below these onsets.", "The onsets share the error of HSE06's gap. In our tests on 35 oxides of early transition metals to which it gave over 4 eV, HSE06's gap was always wider than the measured one, mostly an edge of absorption, by 1.0 eV on average.", "The remaining notes are on the crystal's structure and ground state.", "Sm is calculated as trivalent, with its 4f electrons held in the core, so their moment and levels are left out. Its PAW file is pslibrary's, regenerated with an added f projector that was set by agreement with VASP.", "Sm's empty 4f level may really lie below the conduction band, and narrow the gap.", "The gap in r²SCAN is usually too narrow, unless a real 4f level lies inside it.", "The ground state's values with spin–orbit coupling are our DFT code's without it, plus the changes that VASP finds in r²SCAN, since our DFT code can't add it with our PAW files that hold 4f electrons in the core."], "structure": {"cell": {"a": 24.164, "b": 5.672, "c": 11.229, "beta": 116.45}, "sites": [["K", "8f", 0.2492, 0.0523, 0.1324], ["Na", "8f", 0.1593, 0.4631, 0.5236], ["Sm", "8f", 0.0632, 0.0462, 0.9501], ["Sm", "8f", 0.063, 0.4628, 0.6726], ["Ta", "8f", 0.1512, 0.0336, 0.2827], ["O", "4e", 0, 0.7421, 0.25], ["O", "8f", 0.001, 0.2514, 0.4759], ["O", "8f", 0.102, 0.2305, 0.3412], ["O", "8f", 0.1307, 0.1915, 0.6389], ["O", "8f", 0.1324, 0.2719, 0.1406], ["O", "8f", 0.1352, 0.2257, 0.8772], ["O", "8f", 0.2356, 0.0637, 0.376]], "relaxed_in": "r²SCAN", "starting_structure": "a measured one from the Crystallography Open Database"}, "values": {"refractive_index_at_long_wavelengths": 1.86, "electronic_permittivity": 3.47, "refractive_index_at_589_nm": 1.89, "refractive_index_at_589_nm_by_polarisation": {"at 44° from c": 1.89, "at 18° from a": 1.89, "along b": 1.9}, "birefringence_at_long_wavelengths": 0.01, "birefringence_at_589_nm": 0.012, "abbe_number": 42, "onset_of_direct_absorption_at_1_per_μm_eV": 5.96, "onset_above_band_gap_eV": 0.39, "onset_of_direct_absorption_at_10_per_μm_eV": 6.25, "direct_absorption_at_589_nm_per_μm": 0, "efficiency_of_an_ideal_solar_cell_0.5_μm_thick_by_direct_absorption_percent": 0.0}, "ground_state": {"method": "r²SCAN", "program": "our DFT code", "energy_above_hull_meV_per_atom": 0, "magnetic_order_without_4f_moments": "none"}, "notes_on_the_results": {"notes": ["Every transition is moved up by 0.93 eV, which makes the least direct gap 5.57 eV, as in HSE06. That is also its band gap.", "The transition across r²SCAN's least direct gap, at Γ, is weak: its Kane energy 2|p|²/m is 0.37 eV, as a mean over polarisations. The first transition at that point whose mean Kane energy is 1 eV or more lies 0.88 eV higher.", "Direct absorption that is under 1 per μm, but can still matter in a thick piece, begins at the least direct gap of 5.57 eV.", "Some polarisation reaches 1 per μm at 5.63 eV, and at 6.10 eV all of them do, a spread of 0.47 eV. The first polarisation lies along b and the last nearly perpendicular to the bc plane, 90° apart. In between, the strongest absorption falls back to 1.2 per μm, at 5.89 eV.", "Up to 13 eV, the mean ε₂, smoothed by 0.1 eV, has peaks of 4.6 at 8.3 eV and 5.4 at 10.0 eV."]}, "run_times": {"this_property": ["Our DFT code, HSE06 single point with band energies (46 atoms, 10 k-points, bands at 4 k-points): 4.8 min on 32 vCPUs (AMD EPYC).", "Our DFT code, r²SCAN single point with independent-particle optics (46 atoms, 24 k-points, 12-point k-mesh for the optics, 388 bands, k·p interpolation between the k-points): 87 s on 16 vCPUs (AMD EPYC).", "Our DFT code, r²SCAN single point with independent-particle optics (46 atoms, 24 k-points, 1 k-point for the optics, 149 empty bands): 31 s on 16 vCPUs (AMD EPYC).", "Together these used 3.1 vCPU-hours."]}}